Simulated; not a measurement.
{"formula": "C14H13AuClN3", "space_group": "P-1", "property": "orbital make-up of the electronic states", "method": {"name": "r²SCAN+rVV10, with Löwdin's projections of the states", "program": "our DFT code", "known_error": "In our tests on 61 crystals, our DFT code and VASP agreed within 0.05 eV on a centre and 1 point on a share nine times in ten, but another choice of orbitals often changes a share by 10 to 60% of itself, and typically moves a centre by 0.1 eV, or by 0.3 for an early metal's d and 0.7 for a metal's p."}, "notes": ["Our DFT code projects the states on free atoms' orbitals, made orthogonal by Löwdin's method, and our own script averages over energy, so counts and shares are approximate.", "A shell's centre is the mean energy of the middle 80% of its filled states, over all its element's atoms, and its marks are the means around their 10% and 90% points. Its count includes its share of the bonds, so a formally empty shell has one too.", "Energies are from the valence-band top, and states are counted down to −12 eV. A shell may have gaps between its marks, so its centre is a mean and needn't be a level. Weight in a distant band can pull a mark far out, and the centre too.", "The shares of the highest filled and the lowest empty state are means over any states that are degenerate with them. Those within 0.3 eV can differ, since a flatter band nearby can outweigh that state.", "The rest of the states lies in shells that aren't named, such as most elements' outer s, or in no orbital, as between the atoms. Most metals' empty p shells aren't projected on, so their neighbours' counts and shares take in part of that weight.", "These states are calculated without spin–orbit coupling, which would split Au 5d.", "The remaining notes are on the crystal's structure and ground state.", "In a crystal of molecules, the gap in r²SCAN+rVV10 was typically 35 to 45% narrower than by G₀W₀ in our tests.", "With spin–orbit coupling a gap in r²SCAN+rVV10 is usually too narrow, so it needn't be nearer the real one than the gap without."], "caution": "Some of these results are doubtful; see the notes after them.", "structure": {"cell": {"a": 7.304, "b": 9.101, "c": 10.641, "alpha": 80.49, "beta": 83.39, "gamma": 72.71}, "sites": [["N", "2i", 0.1356, 0.158, 0.1893], ["N", "2i", 0.2062, 0.8143, 0.4344], ["N", "2i", 0.2336, 0.2898, 0.0189], ["H", "2i", 0.0347, 0.9162, 0.659], ["H", "2i", 0.0097, 0.3014, 0.4187], ["H", "2i", 0.0108, 0.5781, 0.4139], ["H", "2i", 0.0357, 0.9652, 0.2201], ["H", "2i", 0.1249, 0.7221, 0.2225], ["H", "2i", 0.2363, 0.6034, 0.0227], ["H", "2i", 0.229, 0.4437, 0.8501], ["H", "2i", 0.307, 0.6232, 0.568], ["H", "2i", 0.2801, 0.1379, 0.5996], ["H", "2i", 0.329, 0.2429, 0.8349], ["H", "2i", 0.3611, 0.3575, 0.4485], ["H", "2i", 0.462, 0.3422, 0.9026], ["H", "2i", 0.4632, 0.0468, 0.2726], ["Au", "2i", 0.2608, 0.9732, 0.969], ["C", "2i", 0.0553, 0.3681, 0.333], ["C", "2i", 0.0581, 0.5209, 0.3296], ["C", "2i", 0.0869, 0.0332, 0.2764], ["C", "2i", 0.1182, 0.3033, 0.2209], ["C", "2i", 0.1231, 0.6042, 0.2197], ["C", "2i", 0.1814, 0.3875, 0.1113], ["C", "2i", 0.1861, 0.5391, 0.1079], ["C", "2i", 0.2059, 0.1499, 0.0659], ["C", "2i", 0.2508, 0.9294, 0.3525], ["C", "2i", 0.3187, 0.3325, 0.8935], ["C", "2i", 0.3461, 0.7153, 0.5019], ["C", "2i", 0.433, 0.9508, 0.3378], ["C", "2i", 0.4233, 0.153, 0.5905], ["C", "2i", 0.4668, 0.2742, 0.5074], ["Cl", "2i", 0.3383, 0.775, 0.845]], "relaxed_in": "r²SCAN+rVV10", "starting_structure": "a measured one from the Crystallography Open Database"}, "values": {"filled_shells": {"N 2p": {"electrons_per_atom": 3.3, "centre_eV": -4.82, "lower_mark_eV": -10.1, "upper_mark_eV": -0.7}, "H 1s": {"electrons_per_atom": 0.7, "centre_eV": -5.48, "lower_mark_eV": -9.4, "upper_mark_eV": -2.9}, "Au 5d": {"electrons_per_atom": 9.5, "centre_eV": -1.95, "lower_mark_eV": -4.1, "upper_mark_eV": -0.6}, "C 2p": {"electrons_per_atom": 2.8, "centre_eV": -4.79, "lower_mark_eV": -9.2, "upper_mark_eV": -0.9}, "Cl 3p": {"electrons_per_atom": 5.6, "centre_eV": -1.57, "lower_mark_eV": -3.5, "upper_mark_eV": -0.5}}, "shares_within_0.3_eV_of_the_valence_band_top_percent": {"C 2p": 51, "Au 5d": 17, "N 2p": 12, "Cl 3p": 12, "H 1s": 1, "the rest": 7}, "shares_within_0.3_eV_of_the_conduction_band_bottom_percent": {"C 2p": 61, "N 2p": 15, "H 1s": 3, "Au 5d": 3, "Cl 3p": 1, "the rest": 17}, "shares_of_the_highest_filled_state_percent": {"C 2p": 56, "Cl 3p": 18, "Au 5d": 15, "N 2p": 9, "H 1s": 1, "the rest": 1}, "shares_of_the_lowest_empty_state_percent": {"C 2p": 58, "N 2p": 15, "H 1s": 3, "Au 5d": 2, "Cl 3p": 1, "the rest": 19}}, "ground_state": {"method": "r²SCAN+rVV10", "program": "our DFT code", "energy_above_hull_meV_per_atom": 209, "magnetic_order": "none"}, "notes_on_the_results": {"notes": ["What a shell has below the lowest energy that is counted, as in the 2s bands of N, O and F, is left out, so its count can be short. That limit may run through a band here, so the marks and centres of N 2p may depend on it."]}, "run_times": {"this_property": ["Our DFT code, r²SCAN+rVV10 single point with density of states (64 atoms, 36 k-points, 336-point k-mesh for the density of states): 4.6 min on 16 vCPUs (Intel Xeon)."]}}